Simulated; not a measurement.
{"formula": "Mn3Fe2SiC", "space_group": "Cmcm", "property": "Bader charges", "method": {"name": "r²SCAN, with Bader's analysis of the density", "program": "our DFT code", "known_error": "In our tests on over 100 crystals, our DFT code's and VASP's mean charges of an element differed by 0.01 e in the median, and by about 0.3 e at most, in perchlorates, where our DFT code's match a calculation with all the electrons."}, "notes": ["Sites are numbered by element in the order of the structure's list, and are given only where an element's atoms differ by 0.05 e or more.", "A Bader charge is not an oxidation state: in a salt it's usually smaller, and in an alloy it also counts how the atoms share the space.", "Our own script averages the atoms' charges, and gives any maximum of the density on a bond between two like atoms of a non-metal or metalloid to those atoms.", "Electrons between the atoms, as in an electride, count as an atom's unless the density has a maximum there.", "The remaining notes are on the crystal's structure and ground state.", "r²SCAN puts the magnetic metals Cr, Fe and Co too low in energy beside many of their compounds, so one that has been made can seem unstable, most of all where that element is among its competing phases.", "r²SCAN can give a metal moments that are too large, or that the real one lacks, and can choose the wrong order.", "r²SCAN's large moments on Mn made several metals' volumes over 5% too large in our tests."], "values": {"mean_charges_e": {"Mn": 0.54, "Fe": 0.08, "Si": -0.42, "C": -1.37}, "charges_of_unlike_sites_e": {"Mn1": 0.35, "Mn2": 0.6, "Mn3": 0.58, "Fe1": 0.04, "Fe2": 0.13}, "mean_basin_volumes_Å3": {"Mn": 11.4, "Fe": 10.3, "Si": 13.8, "C": 9.4}}, "structure": {"cell": {"a": 10.133, "b": 8.031, "c": 7.65}, "sites": [["Mn", "4c", 0, 0.0546, 0.25], ["Mn", "4c", 0, 0.6266, 0.25], ["Mn", "16h", 0.1421, 0.165, 0.5603], ["Fe", "8e", 0.3678, 0, 0], ["Fe", "8g", 0.1291, 0.3184, 0.25], ["Si", "8g", 0.2483, 0.0714, 0.25], ["C", "8f", 0, 0.3186, 0.0529]], "relaxed_in": "r²SCAN", "starting_structure": "a calculated one from the Materials Project"}, "ground_state": {"method": "r²SCAN", "program": "our DFT code", "energy_above_hull_meV_per_atom": 38, "magnetic_order": "antiferromagnetic"}, "notes_on_the_results": {"notes": ["The remaining notes are on the crystal's structure and ground state.", "The crystal's relaxation began in space group Cmc2_1 with 28 atoms in the primitive cell, and ended within 0.03 Å of the higher symmetry of space group Cmcm."]}, "run_times": {"this_property": ["Our DFT code, r²SCAN single point with Bader charges (56 atoms, 150 k-points, spin-polarised): 14 min on 16 vCPUs (Intel Xeon)."]}}